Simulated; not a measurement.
{"formula": "CdSnP2", "space_group": "I-42d", "property": "the elastic constants, and the bulk, shear and Young's moduli, in a hybrid", "method": {"name": "small strains in a hybrid, starting from the crystal as relaxed in r²SCAN0", "program": "dft", "run_in": "r²SCAN0", "as_run": ["The DFT code strained the relaxed crystal in r²SCAN0. Its stresses are corrected for a coarse k-mesh by runs of r²SCAN."], "in_general": "The crystal is strained slightly along each independent direction, in the hybrid that relaxed it and its own magnetic order. Each cell's atoms are relaxed on a coarse k-mesh, and r²SCAN's change of stress on a fine one corrects for that, except in a magnetic or correlated insulator, or where a strain nearly closes r²SCAN's gap. The moduli are Hill's means at 0 K. The DFT code relaxes the crystal and each strained cell's atoms, and gives the stresses. Our own scripts combine them and fit the constants."}, "notes": ["The DFT code strained the relaxed crystal in r²SCAN0. Its stresses are corrected for a coarse k-mesh by runs of r²SCAN."], "values": {"bulk_modulus_in_GPa": 71, "shear_modulus_in_GPa": 34, "Young's_modulus_in_GPa": 89}, "structure": {"cell": {"a": 5.908, "c": 11.519}, "sites": [["Cd", "4a", 0, 0, 0], ["Sn", "4b", 0, 0, 0.5], ["P", "8d", 0.2597, 0.25, 0.125]], "relaxed_in": "r²SCAN0", "starting_structure": "a calculated one from the Materials Project"}, "notes_on_the_results": {"notes": ["Elastic constants in GPa (atoms relaxed under strains of about 1%, x along a and y in the plane of a and b): C₁₁ = 101, C₁₂ = 54.6, C₁₃ = 56.4, C₃₃ = 98.6, C₄₄ = 46.8, C₆₆ = 45.3.", "A polycrystal, by Hill's mean: bulk modulus 70.5 GPa, shear modulus 34.4 GPa, Young's modulus 88.8 GPa, Poisson's ratio 0.29.", "Held at the hybrid's lattice and not its own, and with its atoms relaxed, r²SCAN gives a bulk modulus of 69.6 GPa and a shear modulus of 31.5 GPa."]}, "run_times": {"this_calculation": ["r²SCAN relaxation in a fixed cell for the elastic constants (8 atoms, 245 k-points, 3 steps): 43 s on 4 vCPUs (AMD EPYC).", "r²SCAN relaxation in a fixed cell for the elastic constants, 4 runs (8 atoms, 245 k-points): from 36 s (5 steps) to 61 s (4 steps) on 16 vCPUs, summing to 3.2 min.", "r²SCAN0 relaxation in a fixed cell for the elastic constants, 4 runs (8 atoms, 75 k-points): from 4.3 min (3 steps) to 9.5 min (4 steps) on 16 vCPUs, summing to 24 min.", "r²SCAN single point for the elastic constants, 8 runs (8 atoms): from 7 s (75 k-points) to 19 s (245 k-points) on 4 vCPUs (AMD EPYC), summing to 1.7 min.", "Together these used 7.4 vCPU-hours."]}}